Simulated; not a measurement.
{"step": "Mo(NH)Cl3* + H* → Mo(NH)Cl2* + HCl*", "face": "β-Mo₂N(001)", "about": "Part of a network of reactions for the thermal atomic layer deposition of Mo2N on itself. The slab was cut from the crystal at rev-vdW-DF2's lattice (a = 4.244, c = 7.987 Å), and is 10.3 Å thick, with its lowest 67% of atoms held and Mo and N outermost. In rev-vdW-DF2 it had the lowest surface energy of 12 endings with the film's own formula, of 8 low-index faces that aren't polar, each in its smallest cell. In rev-vdW-DF2's tests of this slab with Cl, CO and an adatom, a finer k-mesh than the energies' moved an energy of adsorption by up to 0.03 eV (1.3%), a wider cell (where the site was the same) by 0.01 eV (0.4%), and more held layers by 0.01 eV (0.6%), where the percentages are of those energies' mean size. In rev-vdW-DF2 3.5% of the bulk crystal's phonon modes are imaginary, down to 125i cm⁻¹, so it may distort, though this slab didn't. By that functional's static energies this ending would take up more N wherever the film is stable, so a lone fragment here binds to a face that would probably be partly covered. Vibrations are taken on a rigid slab, so by the reduced mass the stretch of a bond to one of its N, other than H's, can be a quarter or more too low. The film is taken to be this form of the crystal, though it may grow in another, or be amorphous.", "method": "Plane-wave PAW DFT in our DFT code. rev-vdW-DF2 made the structures and vibrations, from starts that learned potentials proposed, and r²SCAN+rVV10, optB88-vdW and RPBE are single points on those structures. optB88-vdW is close kin to rev-vdW-DF2, so their agreement shows little, and RPBE has no dispersion, so it binds large fragments too weakly. A star marks what is adsorbed. Each fragment is alone in its cell on a clean face, where a film that grows is crowded and rough. Energies are electronic, with no zero-point energy unless they say so. The slab is Mo72N36, with its lowest 72 atoms held, in a cell of 1.08 nm² by 25 Å, with a dipole correction. Its k-mesh is 2×2 shifted for structures and 3×3 shifted for energies, which are extrapolated from a Gaussian smearing of 0.2 eV. Each energy had a search for lower electronic states. rev-vdW-DF2's also tested for a magnet, and the other methods have spin only where it found one. Wavenumbers are with the slab held still, so by the reduced mass the stretch of a bond to one of its atoms is too low, by up to about half where that atom is much the lighter. Reactants and products are each at their lowest found, and apart, from runs that aren't among those timed here. Atoms count as bonded within 1.22 times the sum of their covalent radii plus 0.1 Å, and hollows of different stacking aren't told apart.", "search": "The learned potential PET-MAD began 36 scans and 80 guesses with the bonds half made, and refined the lowest, which it also tried at 24 other places. Another learned potential climbed from 32 copies of the lowest tops. DFT tried 2 of the lowest paths, and a lower one may exist. Moves between sites and conformers are taken to be faster than the step. One calculator jumped between all these structures, which is the likely cause of any warning on its trajectory's energy.", "known_errors": ["Against 15 barriers of small molecules on Ru, Rh, Ir and NiAl, derived from measurements (three are those of functionals that match molecular beams, one of them RPBE), the mean absolute error was 0.41 eV (46% of the mean size) in rev-vdW-DF2, 0.50 (55%) in r²SCAN+rVV10, 0.35 (39%) in optB88-vdW and 0.16 (18%) in RPBE. On average rev-vdW-DF2 put the 7 from the gas 0.56 eV (77%) too low, the 5 splittings on the surface 0.29 eV (31%) too low and the 3 recombinations 0.28 eV (22%) too high. In rev-vdW-DF2, 29 differences between them of over 0.2 eV (0.87 on average) were 58% off, and 86% had the right sign. So rev-vdW-DF2 missed our pass mark (0.2 eV and 25%, with differences under 50% off and 85% right in sign). RPBE met it. Trends between faces are barely tested. No measured case had a halogen, a precursor or a large ligand, or was on Mo or a silicide.", "In all 26 whole reactions that were checked against tabulated enthalpies (of metal halides, carbonyls and RuO₄), all four methods put the way from the gaseous precursor to the film too far uphill, by a mean 1.6 to 1.9 eV a molecule (47% to 57% of the mean size). Their spread doesn't show this error, and how it's shared among the steps is unknown.", "A random 162 steps were searched again on PET-MAD alone, about three times as hard and from another seed. In rev-vdW-DF2 its top was over 0.1 eV lower (about 14% of a typical barrier) in 24, and that much higher in 11. Only 10 of the lower ones were converged saddles that lead to the products, and those were at most 0.5 eV lower.", "As a test of the program alone, VASP made r²SCAN+rVV10 single points on the same structures for 1099 steps of smaller fragments without spin. Its barriers differed from our DFT code's by a mean 0.004 eV (0.6% of their mean size), and by at most 0.03."], "outcome": "The top is a saddle that was converged on DFT's forces, with a negative curvature along its mode. DFT relaxations from its two sides gave the structures before and after it. Those could stop at 0.05 eV/Å, so either may be a shelf and no true minimum. The saddle's mode hardly changes the reacting Mo–Cl or Cl–H distance, so it's mainly another motion, such as a turn, a slide or an approach to the slab.", "top_above_the_reactants_eV": {"rev-vdW-DF2": 2.72, "r²SCAN+rVV10": 2.93, "optB88-vdW": 2.67, "RPBE": 2.47, "range": "0.46 eV, 17% of their mean size (0.26 eV without RPBE)"}, "reaction_energy_eV": {"rev-vdW-DF2": 2.18, "r²SCAN+rVV10": 2.24, "optB88-vdW": 2.14, "RPBE": 1.99, "range": "0.25 eV, 12% of their mean size (0.10 eV without RPBE)", "signs": "agree"}, "rates": {"about": "By transition-state theory, at kT/h over the highest in free energy of the top and the two sides, with no tunnelling, diffusion or count of equivalent paths. Where two fragments meet, a constant is per site, and is to be multiplied by both coverages. The adsorbate's atoms vibrate harmonically on a rigid slab, with imaginary modes and those under 50 cm⁻¹ raised to that, which understates the entropy of what is loosely bound.", "°C": [200, 300, 400], "forward": {"rev-vdW-DF2_zero_point_change_to_the_top_eV": 0.01, "rev-vdW-DF2_prefactor_over_the_top_at_300_°C_per_s": "2.3e+14", "log10_rate_constant_per_s": {"rev-vdW-DF2": [-14.8, -9.7, -6.0], "r²SCAN+rVV10": [-17.0, -11.5, -7.6], "optB88-vdW": [-14.3, -9.2, -5.7], "RPBE": [-12.2, -7.5, -4.2], "range": [4.8, 4.0, 3.4], "range_without_RPBE": [2.7, 2.3, 1.9]}}, "backward": {"rev-vdW-DF2_zero_point_change_to_the_top_eV": -0.02, "rev-vdW-DF2_prefactor_over_the_top_at_300_°C_per_s": "1.6e+12", "log10_rate_constant_per_s": {"rev-vdW-DF2": [6.7, 7.7, 8.4], "r²SCAN+rVV10": [5.1, 6.3, 7.2], "optB88-vdW": [6.8, 7.7, 8.4], "RPBE": [7.3, 8.2, 8.8], "range": [2.2, 1.9, 1.6], "range_without_RPBE": [1.7, 1.4, 1.2]}}}, "in_rev-vdW-DF2": {"apart": {"Mo(NH)Cl3*": "Mo to 4 Mo; Cl to 1 Mo (×3); N to 1 Mo", "H*": "H to 4 Mo", "Mo(NH)Cl2*": "Mo to 4 Mo; Cl to 1 Mo (×2); N to 1 Mo", "HCl*": "Cl to 1 Mo"}, "along_the_path": {"before": {"eV_against_the_top_on_the_structures_mesh": -2.52, "parting_Mo1–Cl2_Å": 2.5, "forming_Cl2–H7_Å": 5.11, "bonded": "Mo to 4 Mo; Cl to 1 Mo (×3); N to 1 Mo; H to 4 Mo"}, "top": {"eV_against_the_top_on_the_structures_mesh": 0.0, "parting_Mo1–Cl2_Å": 4.95, "forming_Cl2–H7_Å": 1.32, "bonded": "Mo to 4 Mo; Cl to 1 Mo (×3); N to 1 Mo"}, "after": {"eV_against_the_top_on_the_structures_mesh": -0.07, "parting_Mo1–Cl2_Å": 4.82, "forming_Cl2–H7_Å": 1.32, "bonded": "Mo to 4 Mo; Cl to 1 Mo (×3); N to 1 Mo"}}, "at_the_top": {"bonds_to_the_slab_Å": {"Mo1–Mo(s)": [2.75, 2.94, 2.95, 3.01], "Cl2–Mo(s)": [2.69], "Cl3–Mo(s)": [2.55], "Cl4–Mo(s)": [2.56], "N5–Mo(s)": [2.02]}, "own_bonds_Å": {"Mo1–Cl3": 2.36, "Mo1–Cl4": 2.37, "Mo1–N5": 1.85, "N5–H6": 1.03, "Cl2–H7": 1.32}, "bader_charge_e": -0.93, "bader_charges_e": {"Mo1": 1.02, "Cl2": -0.31, "Cl3": -0.58, "Cl4": -0.59, "N5": -1.11, "H6": 0.37, "H7": 0.28}, "work_function_eV": {"clean": 4.15, "with_it": 3.89}, "d_band_centre_of_the_bonded_atoms_when_clean_eV": -0.29, "largest_move_of_a_slab_atom_Å": 0.14, "wavenumbers_cm-1": "179i 62 66 78 87 102 107 131 149 169 178 229 244 289 333 419 488 665 787 2447 3301", "structure_Å": "Mo1 0.00 0.00 1.84; Cl2 -4.66 1.58 2.38; Cl3 1.32 1.90 2.31; Cl4 -1.92 -1.29 2.32; N5 1.29 -1.32 1.85; H6 1.73 -1.75 2.68; H7 -4.65 0.27 2.28; Mo(s) 1.35 1.61 -0.22; Mo(s) -1.63 -1.35 -0.22; Mo(s) 1.30 -1.34 -0.17; Mo(s) -1.53 1.54 -0.25; Mo(s) -4.64 1.64 -0.31"}}, "doubts": ["Some of these results are doubtful; see the notes after them."], "notes_on_the_results": {"doubts": ["Mo(NH)Cl3* had the program's warning on its electronic state: density in vacuum.", "The top had the program's warning on its electronic state: density in vacuum."]}, "run_times": ["a search for a fragment's poses with the learned potential PET-MAD (114 atoms): 699 s on 16 vCPUs (AMD EPYC).", "a search for a step's saddles with the learned potential PET-MAD (115 atoms): 4,944 s on 16 vCPUs (AMD EPYC).", "rev-vdW-DF2 search for a saddle and its ends in our DFT code, with the learned potential PET-MAD choosing the steps (115 atoms): 2,877 s on 16 vCPUs (Intel Xeon).", "rev-vdW-DF2 relaxation of a slab in our DFT code (108 atoms): 56 s on 16 vCPUs (AMD EPYC).", "rev-vdW-DF2 single point on a slab in our DFT code, with a search for lower electronic states, 3 runs (108 to 115 atoms): 35 to 1,804 s each on 16 vCPUs (AMD EPYC, Intel Xeon).", "r²SCAN+rVV10 single point on a slab in our DFT code, with a search for lower electronic states, 2 runs (108 to 115 atoms): 211 to 332 s each on 16 vCPUs (AMD EPYC, Intel Xeon).", "optB88-vdW single point on a slab in our DFT code, with a search for lower electronic states, 2 runs (108 to 115 atoms): 132 to 247 s each on 16 vCPUs (Intel Xeon).", "RPBE single point on a slab in our DFT code, with a search for lower electronic states, 2 runs (108 to 115 atoms): 109 to 180 s each on 16 vCPUs (Intel Xeon).", "searches for saddles and their ends with a learned potential, and not DFT (115 atoms): 18 s on one shared H100.", "rev-vdW-DF2 force constants of an adsorbate by finite differences in our DFT code, 2 runs (115 atoms): 489 to 499 s each on 16 vCPUs (AMD EPYC, Intel Xeon)."]}